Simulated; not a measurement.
{"material": "HfO2 with La on 6.25% of the cation sites and compensating vacancies on 1.56% of the O sites, as a (001) film at +3% biaxial strain", "series": ["Fluorite oxides with 2 La on cation sites and 1 anion vacancy, in a cell of 32 formula units, as a (001) film at +3% strain: the host changes", "HfO2 with 2 X on cation sites and 1 anion vacancy, in a cell of 32 formula units, as a (001) film at +3% strain: the element X changes", "HfO2 with 2 La on cation sites and 1 anion vacancy, in a cell of 32 formula units, as a (001) film: the strain changes"], "method": "Plane-wave PAW DFT in our DFT code, with static nuclei, in a neutral periodic cell of 32 formula units, Hf30La2O63. Structures were searched with the learned potential PET-MAD, which also proposed the steps, and relaxed on r²SCAN+rVV10's forces at the k-point (¼, ¼, ¼). Values in r²SCAN, PBEsol and LDA are each relaxed again in that functional, on its own lattice, and HSE06's are single points on the r²SCAN+rVV10 structures. Energies, gaps and charges are taken on four k-points that include Γ, after a search for lower electronic states, which also tries spin in the main method, and in the others if the gap is narrow. A gap is between the last filled and the first empty level there, a defect's included. The smooth cutoff is centred at 570 eV, or 510 eV in HSE06. The film is a bulk cell with no surfaces, whose plane is held at this strain from the same composition's stress-free polar phase (positive is tensile). It can stretch and shear out of that plane. The polar phase's long axis is a, its polar and spacer layers alternate along b, and its polar axis is c. Space groups are those of the pure oxides. The starting state was tested for a plateau by relaxing its atoms further, towards 0.001 eV/Å, and then its cell if they moved, and any fall of over 0.5 meV per formula unit was kept. The reversed states and any minimum on a route weren't tested so. The cations are in one fixed quasi-random arrangement. Coordinations are Hoppe's effective ones, with their weighted bond lengths. The dopants' and vacancies' sites aren't searched again in the reversed state, so it can differ in energy. Uniform reversal is a climbing elastic band on which the rows of anions along c are held in step, as is the ions' net shift along a and b. The atoms are otherwise free. A barrier is its top over the starting state. That top wasn't tested for a second unstable direction, so a lower way may lie beside it. The polarisation is half the charge that a reversal moves along c, by Berry phases. Those phases, and the images' and the reversed state's energies, are at (¼, ¼, ¼). The steepest slope is the field along c at which the band's own path would run downhill throughout. Nothing is relaxed in a field, so it only estimates the intrinsic coercive field. Real films switch by nuclei and moving walls, at lower fields. The free path holds no atoms, and its barrier depends on the cell's size. It was searched with PET-MAD, on which its way between the saddles rests. The other methods have only the saddle that is highest in the main one.", "known_errors": ["The checks against measurements give mean differences, for r²SCAN+rVV10 unless another method is named. Our marks were set beforehand. A value's is in brackets, and changes between compositions or stresses have to be within 50% of their size, with 80% going the right way.", "The polarisation by the tetragonal route, against spontaneous ones inferred from Y-doped HfO2 films: 12% off on 3 values (mark 20%). This met our marks.", "That polarisation, against √3 times the remanent one of (111) HfO2 films with Ce, Y or Zr: 2.1 times as large on 5 values (mark 20%); the changes are 46% off; 2 of 2 go the right way. This missed our marks. A remanent value counts only the part of a film that is polar and switches.", "The steepest slope of a uniform reversal's energy against its polarisation, on the route where it's least, against the coercive fields along c of (111) HfO2 films with Ce, Y or Zr: 7.7 times as large on 5 values (mark 50%). This missed our marks. Films switch by nuclei and moving walls.", "Barriers have no measured values. Other dopants weren't checked, nor the effects of vacancies or strain.", "VASP's r²SCAN+rVV10 differs by 4% on 22 barriers (of 74 meV per formula unit on average).", "In undoped crystals, on 24 barriers (of 106 meV per formula unit on average), the differences from the RPA are 5% for r²SCAN+rVV10, 7% for r²SCAN, 5% for PBEsol, 9% for LDA and 12% for HSE06.", "The free path is searched twice, the second time harder, and the lower sound one is kept. ", "Our DFT code warns that the Berry phases' mesh is coarse, but 2×2×4 k-points changed 15 polarisations by 0.3% at most.", "Another quasi-random arrangement of the dopants changed 48 uniform barriers by 11% on average, and 37 meV per formula unit at most."], "doubts": ["Some of these results are doubtful; see the notes after them."], "starting_state": {"r²SCAN+rVV10": {"a_b_c_A": [5.421, 5.195, 5.013], "angles_deg": [89.7, 90.2, 90.0], "volume_per_cation_site_A3": 35.29, "by_element": {"La": {"coordination": 6.5, "bond_A": 2.415, "bader_charge_e": 2.15}, "Hf": {"coordination": 6.3, "bond_A": 2.135, "bader_charge_e": 2.73}, "O": {"coordination": 3.1, "bond_A": 2.142, "bader_charge_e": -1.37}}, "mean_anion_shifts_from_fluorite_A": {"tetragonal_along_a": 0.396, "polar_along_c": 0.227, "antipolar_along_c": 0.261}, "mean_stress_in_the_plane_GPa": 10.1}, "gap_eV": {"r²SCAN+rVV10": 3.94, "HSE06": 5.02}}, "uniform_reversal": {"by the tetragonal structure": {"motion": "The threefold oxygens go back through their fluorite sites, and the same layers end polar.", "no_band_to_a_reversed_state": "In r²SCAN+rVV10 the reversed state relaxed to a structure nearer to the monoclinic phase. It ended 0.13 Å rms from the pure monoclinic phase, with 0 atoms over 0.7 Å from its sites, and 9% of the way to the polar phase."}, "with the layers changing roles": {"motion": "The spacer layers turn polar as the polar ones turn into spacers. Halfway is the Pbcn structure, or the tetragonal one where the antipolar shift vanishes.", "no_band_to_a_reversed_state": "In r²SCAN+rVV10 the reversed state relaxed to a structure nearer to the monoclinic phase. It ended 0.14 Å rms from the pure monoclinic phase, with 0 atoms over 0.7 Å from its sites, and 15% of the way to the Pbcn phase."}, "across the cation planes": {"motion": "The threefold oxygens go on through a plane of cations, by the Pbcm structure. That moves charge the opposite way to the other two routes.", "barrier_meV_per_formula_unit": {"r²SCAN+rVV10": 168.4, "PBEsol": 166.8, "LDA": 150.3, "HSE06": 204.9}, "polarisation_uC_per_cm2": {"r²SCAN+rVV10": 73.6, "PBEsol": 73.7, "LDA": 69.6}, "steepest_slope_as_a_field_there_and_back_MV_per_cm": {"r²SCAN+rVV10": [16.4, 16.2], "PBEsol": [16.2, 16.3], "LDA": [16.2, 15.9]}, "reversed_state's_energy_meV_per_formula_unit": {"r²SCAN+rVV10": 8.9, "PBEsol": 7.8, "LDA": 7.1}, "r²SCAN+rVV10": {"anions'_mean_travel_against_the_cations_A": 0.779, "effective_charge_of_an_anion_over_that_travel_e": -2.11, "images": {"charge_switched_uC_per_cm2": [0.0, 8.9, 20.2, 35.1, 53.9, 74.8, 95.0, 113.2, 127.8, 138.6, 147.2], "energy_meV_per_formula_unit": [0.0, 9.8, 46.9, 97.5, 147.6, 168.2, 148.1, 98.6, 47.2, 16.4, 8.9], "largest_force_left_eV_per_A": 0.04}}, "top": {"r²SCAN+rVV10": {"a_b_c_A": [5.421, 5.195, 4.844], "angles_deg": [90.6, 89.9, 90.0], "volume_per_cation_site_A3": 34.1, "by_element": {"La": {"coordination": 6.9, "bond_A": 2.447, "bader_charge_e": 2.15}, "Hf": {"coordination": 6.4, "bond_A": 2.155, "bader_charge_e": 2.72}, "O": {"coordination": 3.2, "bond_A": 2.154, "bader_charge_e": -1.36}}, "mean_anion_shifts_from_fluorite_A": {"tetragonal_along_a": 0.353, "polar_along_c": 0.603, "antipolar_along_c": 0.602}, "mean_stress_in_the_plane_GPa": 13.0}, "gap_eV": {"r²SCAN+rVV10": 3.51, "HSE06": 4.62}}}}, "lowest_free_path_found": {"search": "PET-MAD relaxed 2 paths, towards 1 reversed state. The one that was kept, by its r²SCAN+rVV10 top, began as the route across the cation planes, taken by single rows of oxygen. It has 10 high summits in PET-MAD, of which r²SCAN+rVV10 refined 1.", "barrier_meV_per_formula_unit": {"r²SCAN+rVV10": 46.7, "PBEsol": 36.0, "LDA": 36.5, "HSE06": 44.4}, "PET-MAD": {"deepest_well_on_the_way_under_both_polar_states_meV_per_formula_unit": 30}, "r²SCAN+rVV10": {"barrier_eV_per_cell": 1.49, "barrier_over_the_lowest_uniform_one": 0.28, "rows_of_oxygen_at_the_top": {"under a fifth of the way": 3, "on their way": 5, "over four fifths of the way": 0}}, "top": {"r²SCAN+rVV10": {"a_b_c_A": [5.421, 5.195, 5.07], "angles_deg": [96.3, 90.4, 90.0], "volume_per_cation_site_A3": 35.48, "by_element": {"La": {"coordination": 6.2, "bond_A": 2.392, "bader_charge_e": 2.15}, "Hf": {"coordination": 6.5, "bond_A": 2.149, "bader_charge_e": 2.72}, "O": {"coordination": 3.3, "bond_A": 2.153, "bader_charge_e": -1.36}}, "mean_anion_shifts_from_fluorite_A": {"tetragonal_along_a": 0.324, "polar_along_c": 0.506, "antipolar_along_c": 0.509}, "mean_stress_in_the_plane_GPa": 11.7}, "gap_eV": {"r²SCAN+rVV10": 4.0, "HSE06": 5.07}}}, "changes": {"from": "HfO2 with La on 6.25% of the cation sites and compensating vacancies on 1.56% of the O sites, as a (001) film at 0% biaxial strain", "the barrier to uniform reversal across the cation planes, in meV per formula unit": {"r²SCAN+rVV10": 13.0, "PBEsol": 11.5, "LDA": -2.6, "HSE06": 24.1, "methods_agree_on_the_sign": "no among these, but the polar phase isn't kept in r²SCAN"}, "the barrier on the lowest free path found, in meV per formula unit": {"r²SCAN+rVV10": 8.5, "LDA": -2.2, "methods_agree_on_the_sign": "no among these, but the polar phase isn't kept in r²SCAN, and there is no value in PBEsol", "note": "The other case's record lists a doubt on this. The two paths lead to different reversed states, by different routes, which the methods can rank differently."}, "the polarisation that reverses across the cation planes, in μC/cm²": {"r²SCAN+rVV10": 7.1, "PBEsol": 7.0, "LDA": 3.3, "methods_agree_on_the_sign": "yes among these, but the polar phase isn't kept in r²SCAN"}}, "r²SCAN+rVV10_structure_at_the_top_across_the_cation_planes": {"cell_A": [[10.843, 0.0, 0.0], [0.0, 10.389, 0.0], [0.024, -0.095, 9.687]], "fractional_positions": {"La": "0.0047 0.0005 0.9772; 0.2469 0.4948 0.2192", "Hf": "0.0159 0.0056 0.4756; 0.9814 0.2445 0.2401; 0.9786 0.2442 0.7202; 0.0093 0.5143 0.9629; 0.0191 0.5098 0.4733; 0.9903 0.7362 0.2224; 0.9805 0.7378 0.7254; 0.2403 0.0176 0.2257; 0.2282 0.0003 0.7234; 0.2572 0.2360 0.9621; 0.2626 0.2362 0.4930; 0.2327 0.5053 0.7191; 0.2668 0.7403 0.9624; 0.2662 0.7440 0.4794; 0.5148 0.0107 0.9717; 0.5189 0.0067 0.4693; 0.4942 0.2433 0.2267; 0.4889 0.2281 0.7183; 0.5146 0.5200 0.9844; 0.5149 0.5139 0.4674; 0.4880 0.7481 0.2326; 0.4833 0.7445 0.7245; 0.7375 0.0148 0.2249; 0.7330 0.0084 0.7172; 0.7613 0.2412 0.9690; 0.7696 0.2500 0.4766; 0.7386 0.5162 0.2315; 0.7254 0.5056 0.7132; 0.7634 0.7374 0.9677; 0.7683 0.7420 0.4824", "O": "0.1369 0.1719 0.1053; 0.1315 0.1516 0.3510; 0.1195 0.1417 0.5989; 0.1263 0.1523 0.8389; 0.0453 0.4240 0.2462; 0.1921 0.4184 0.4817; 0.0541 0.4235 0.7148; 0.1835 0.4164 0.9558; 0.1249 0.6517 0.0952; 0.1236 0.6577 0.3557; 0.1255 0.6442 0.6010; 0.1250 0.6433 0.8457; 0.0663 0.9204 0.2321; 0.1962 0.9259 0.4906; 0.0569 0.9169 0.7213; 0.2111 0.9241 0.9581; 0.3776 0.1046 0.0999; 0.3741 0.1133 0.3489; 0.3793 0.0988 0.5975; 0.3788 0.1094 0.8489; 0.4220 0.3405 0.4201; 0.3110 0.3208 0.7070; 0.4096 0.3489 0.0491; 0.3869 0.6314 0.0961; 0.3879 0.6191 0.3526; 0.3744 0.5989 0.5980; 0.3731 0.5928 0.8493; 0.3169 0.8421 0.2421; 0.4458 0.8295 0.4865; 0.3035 0.8178 0.7221; 0.4474 0.8306 0.9509; 0.6224 0.1508 0.0993; 0.6299 0.1533 0.3502; 0.6241 0.1471 0.5952; 0.6184 0.1469 0.8494; 0.5619 0.4325 0.2342; 0.6904 0.4294 0.4836; 0.5507 0.4112 0.7109; 0.6761 0.4147 0.9716; 0.6281 0.6512 0.0993; 0.6326 0.6546 0.3501; 0.6225 0.6501 0.5985; 0.6196 0.6416 0.8468; 0.5601 0.9302 0.2329; 0.6955 0.9244 0.4763; 0.5572 0.9255 0.7174; 0.6956 0.9239 0.9735; 0.8610 0.1290 0.1071; 0.8798 0.0981 0.3505; 0.8754 0.0981 0.5968; 0.8571 0.1137 0.8409; 0.8067 0.3354 0.2577; 0.9488 0.3210 0.4804; 0.8014 0.3259 0.7037; 0.9329 0.3347 0.9578; 0.8728 0.5950 0.0997; 0.8768 0.6117 0.3513; 0.8734 0.6001 0.5984; 0.8639 0.5887 0.8438; 0.8198 0.8388 0.2169; 0.9416 0.8278 0.4942; 0.8022 0.8242 0.7308; 0.9450 0.7910 0.9589"}}, "notes_on_the_results": {"doubts": ["In r²SCAN, the polar phase relaxed to a structure nearer to the monoclinic phase. It ended 0.15 Å rms from the pure monoclinic phase, with 0 atoms over 0.7 Å from its sites, and 16% of the way to the Pbcn phase."]}, "run_times": ["tighter r²SCAN+rVV10 relaxations of the phases in our DFT code, 5 runs (95 atoms): 69 to 163 s each on 8 vCPUs (AMD EPYC 9755, Intel Xeon).", "one route's r²SCAN+rVV10 relaxations and elastic bands in our DFT code, with starts and steps from PET-MAD, 3 runs (95 atoms): 439 to 1,094 s each on 8 vCPUs (AMD EPYC 9755).", "a search for paths with PET-MAD, and its r²SCAN+rVV10 saddles in our DFT code, 2 runs (95 atoms): 607 to 989 s each on 16 vCPUs (Intel Xeon 6975P-C, Intel Xeon Platinum 8488C).", "r²SCAN+rVV10 single points in our DFT code, with a search for lower electronic states and Bader charges (95 atoms): 1,919 s on 8 vCPUs (AMD EPYC 9755).", "the phases, bands and saddle relaxed again in r²SCAN, in our DFT code, with steps from PET-MAD (95 atoms): 732 s on 8 vCPUs (AMD EPYC 9755).", "tighter r²SCAN relaxations of the phases in our DFT code (95 atoms): 194 s on 8 vCPUs (AMD EPYC 9755).", "r²SCAN single points in our DFT code, with a search for lower electronic states (95 atoms): 484 s on 8 vCPUs (AMD EPYC 9755).", "the phases, bands and saddle relaxed again in PBEsol, in our DFT code, with steps from PET-MAD (95 atoms): 826 s on 8 vCPUs (AMD EPYC 9755).", "tighter PBEsol relaxations of the phases in our DFT code (95 atoms): 199 s on 8 vCPUs (AMD EPYC 9755).", "PBEsol single points in our DFT code, with a search for lower electronic states (95 atoms): 158 s on 8 vCPUs (AMD EPYC 9755).", "the phases, bands and saddle relaxed again in LDA, in our DFT code, with steps from PET-MAD (95 atoms): 933 s on 8 vCPUs (AMD EPYC 9755).", "tighter LDA relaxations of the phases in our DFT code (95 atoms): 174 s on 8 vCPUs (AMD EPYC 9755).", "LDA single points in our DFT code, with a search for lower electronic states (95 atoms): 154 s on 8 vCPUs (AMD EPYC 9755).", "HSE06 single points in our DFT code, with a search for lower electronic states (95 atoms): 58 s on one H100.", "r²SCAN+rVV10 single points in our DFT code, with a search for lower electronic states and Berry phases (95 atoms): 832 s on 8 vCPUs (AMD EPYC 9755).", "PBEsol single points in our DFT code, with a search for lower electronic states and Berry phases (95 atoms): 198 s on 8 vCPUs (AMD EPYC 9755).", "LDA single points in our DFT code, with a search for lower electronic states and Berry phases (95 atoms): 249 s on 8 vCPUs (AMD EPYC 9755)."]}